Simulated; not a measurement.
{"formula": "C6H11NO2", "space_group": "P-1", "property": "orbital make-up of the electronic states", "method": {"name": "r²SCAN+rVV10, with Löwdin's projections of the states", "program": "our DFT code", "known_error": "In our tests on 61 crystals, our DFT code and VASP agreed within 0.05 eV on a centre and 1 point on a share nine times in ten, but another choice of orbitals often changes a share by 10 to 60% of itself, and typically moves a centre by 0.1 eV, or by 0.3 for an early metal's d and 0.7 for a metal's p."}, "notes": ["Our DFT code projects the states on free atoms' orbitals, made orthogonal by Löwdin's method, and our own script averages over energy, so counts and shares are approximate.", "A shell's centre is the mean energy of the middle 80% of its filled states, over all its element's atoms, and its marks are the means around their 10% and 90% points. Its count includes its share of the bonds, so a formally empty shell has one too.", "What a shell has below the lowest energy that is counted, as in the 2s bands of N, O and F, is left out, so its count can be short.", "Energies are from the valence-band top, and states are counted down to −12 eV. A shell may have gaps between its marks, so its centre is a mean and needn't be a level. Weight in a distant band can pull a mark far out, and the centre too.", "The shares of the highest filled and the lowest empty state are means over any states that are degenerate with them. Those within 0.3 eV can differ, since a flatter band nearby can outweigh that state.", "The rest of the states lies in shells that aren't named, such as most elements' outer s, or in no orbital, as between the atoms.", "The remaining notes are on the crystal's structure and ground state.", "In a crystal of molecules, the gap in r²SCAN+rVV10 was typically 35 to 45% narrower than by G₀W₀ in our tests."], "values": {"filled_shells": {"C 2p": {"electrons_per_atom": 2.7, "centre_eV": -4.24, "lower_mark_eV": -8.2, "upper_mark_eV": -2.0}, "H 1s": {"electrons_per_atom": 0.6, "centre_eV": -5.01, "lower_mark_eV": -8.9, "upper_mark_eV": -2.0}, "O 2p": {"electrons_per_atom": 4.7, "centre_eV": -2.35, "lower_mark_eV": -6.4, "upper_mark_eV": -0.1}, "N 2p": {"electrons_per_atom": 3.9, "centre_eV": -6.77, "lower_mark_eV": -8.7, "upper_mark_eV": -3.1}}, "shares_within_0.3_eV_of_the_valence_band_top_percent": {"O 2p": 81, "C 2p": 10, "N 2p": 4, "H 1s": 3, "the rest": 2}, "shares_within_0.3_eV_of_the_conduction_band_bottom_percent": {"C 2p": 43, "O 2p": 24, "H 1s": 18, "N 2p": 1, "the rest": 14}, "shares_of_the_highest_filled_state_percent": {"O 2p": 64, "C 2p": 21, "N 2p": 6, "H 1s": 6, "the rest": 3}, "shares_of_the_lowest_empty_state_percent": {"C 2p": 42, "O 2p": 23, "H 1s": 20, "the rest": 14}}, "structure": {"cell": {"a": 5.034, "b": 6.317, "c": 10.83, "alpha": 96.9, "beta": 102.04, "gamma": 114.11}, "sites": [["C", "2i", -0.027, 0.3009, 0.2633], ["C", "2i", 0.0593, 0.7992, 0.8777], ["C", "2i", 0.1194, 0.57, 0.2701], ["C", "2i", 0.1716, 0.2325, 0.3614], ["C", "2i", 0.2281, 0.375, 0.0925], ["C", "2i", 0.3551, 0.6104, 0.195], ["H", "2i", 0.0566, 0.3847, 0.7788], ["H", "2i", 0.0836, 0.9806, 0.8924], ["H", "2i", 0.1021, 0.6946, 0.4562], ["H", "2i", 0.1765, 0.3998, -0.0062], ["H", "2i", 0.2452, 0.7542, 0.7151], ["H", "2i", 0.2625, 0.8029, 0.9406], ["H", "2i", 0.3161, 0.9017, 0.389], ["H", "2i", 0.3939, 0.304, 0.1008], ["H", "2i", 0.3951, 0.7666, 0.1539], ["H", "2i", 0.4482, 0.7141, 0.4505], ["H", "2i", 0.43, 0.3554, 0.7371], ["O", "2i", 0.1886, 0.2913, 0.4799], ["O", "2i", 0.3092, 0.1244, 0.3209], ["N", "2i", 0.2567, 0.7277, 0.4019]], "relaxed_in": "r²SCAN+rVV10", "starting_structure": "a measured one from the Crystallography Open Database"}, "ground_state": {"method": "r²SCAN+rVV10", "program": "our DFT code", "energy_above_hull_meV_per_atom": 87, "magnetic_order": "none"}, "notes_on_the_results": {"notes": ["The remaining notes are on the crystal's structure and ground state.", "Its volume ends 7% smaller than in the measured structure from which it began. The calculation leaves out thermal and zero-point expansion."]}, "run_times": {"this_property": ["Our DFT code, r²SCAN+rVV10 single point with density of states (40 atoms, 90 k-points, 720-point k-mesh for the density of states): 73 s on 16 vCPUs (AMD EPYC)."]}}